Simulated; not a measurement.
{"material": "amorphous As₂₄Ga₅Se₇₁", "family": "selector and phase-change alloys", "design": {"base": "Se", "second": "As", "second_percent": 24, "third": "Ga", "third_percent": 5, "fourth": null, "fourth_percent": 0}, "nominal_atomic_percent": {"As": 24.0, "Ga": 5.0, "Se": 71.0}, "method": "A learned potential (a NEP) cooled 6 melts of about 100 atoms (starting temperature 1200 K) at 0.7 K/ps, under 0.3 GPa, and another, PET-MAD, annealed them. r²SCAN+rVV10 then relaxed each glass's atoms and volume at 0 K. The melts were cooled under a load, which was chosen to bring six trial glasses near their measured densities. So fast a quench leaves more disorder than a real glass has, and the composition may really crystallise or unmix. VASP then calculated the cells in r²SCAN+rVV10 at one k-point, without spin. A cell counts as relaxed if no force is over 0.15 eV/Å. A learned potential proposes how the ions follow a strain or a field, and directions in which it slides are pinned. That can leave one cell's modulus a fifth too high. The moduli are Voigt's averages, an upper bound. Neighbours are counted within 0.4 Å of the sum of their covalent radii but not across four-membered rings, and their means are over the atoms. The mean bond length averages each kind of bond's median. The formation energy is from the elements' crystals and molecules, whose runs had their own cutoff and k-meshes, with no correction. The electrons' responses are plain r²SCAN's. The spectrum is of independent electrons on a finer mesh, with the empty bands raised by HSE06's shift. Tauc's line is fitted where α is 100,000 to 400,000 per cm. The index is at 1550 nm, from that spectrum alone. The index leaves out the defects' absorption, below the Tauc gap or under 0.25 eV in r²SCAN. A nearly gapless cell's index can be a fifth from the others'.", "check_against_measurements": {"summary": "Against measurements on chalcogenide films and glasses, this method's mean error, and its root-mean-square error in a change, were: density 3% low and 4% (32 cases, and 1 with no value); Young's modulus 14% low and 20% (32 cases); index 7% high and 11% (18 cases); dielectric constant κ 4% high and 24% (8 cases, and 2 with no value); Tauc gap 22% low and 29% (27 cases). Over amorphous materials of all sorts, they were 1% high and 2% for 50 bond lengths, and 1% high and 13% for 53 coordination numbers. Between like materials the Tauc gap did no better than predicting no change. There were too few cases to judge dielectric constant κ. No formation energy or thermal conductivity was compared.", "properties": {"density": {"bar": "met", "least_change_taken_as_resolved": "10%"}, "Young's modulus": {"bar": "missed, with an error in a change of 20%, against a bar of 13% and 44% for predicting no change", "least_change_taken_as_resolved": "22%"}, "refractive index": {"bar": "missed, with an error in a change of 11%, against a bar of 3.5% and 22% for predicting no change", "least_change_taken_as_resolved": "13%"}, "mean bond length": {"bar": "missed, with an error in a change of 2.7% among films, against a bar of 2% and 22% for predicting no change", "least_change_taken_as_resolved": "4%"}, "mean coordination number": {"bar": "missed, with an error in a change of 13% (15% among films), against a bar of 10% and 69% for predicting no change", "least_change_taken_as_resolved": "17%"}}, "failed": {"Tauc gap, between like materials": "an error in a change of 29%, against a bar of 9% and 24% for predicting no change"}}, "remarks": ["Tauc's line is fitted to the cells' mean r²SCAN spectrum of independent electrons, raised by that much, where α is 100,000 to 400,000 cm⁻¹."], "density_g_per_cm3": {"mean": 4.471, "standard_error": 0.018, "cells": 6}, "youngs_modulus_gpa": {"mean": 16.676, "standard_error": 0.631, "cells": 6}, "refractive_index": {"mean": 2.841, "standard_error": 0.023, "cells": 4}, "tauc_gap_ev": {"mean": 1.508, "standard_error": 0.049, "cells": 4}, "mean_coordination": {"mean": 2.37, "standard_error": 0.005, "cells": 6}, "mean_bond_length_angstrom": {"mean": 2.41, "standard_error": 0.002, "cells": 6}, "formation_energy_ev_per_atom": {"mean": -0.066, "standard_error": 0.003, "cells": 6}, "reuss_lower_bound_on_youngs_modulus_gpa": 15.052, "neighbours": {"As": {"Se": {"number": 3.0, "median_distance_angstrom": 2.428}}, "Ga": {"Se": {"number": 4.0, "median_distance_angstrom": 2.42}}, "Se": {"As": {"number": 1.014, "median_distance_angstrom": 2.428}, "Ga": {"number": 0.282, "median_distance_angstrom": 2.42}, "Se": {"number": 0.742, "median_distance_angstrom": 2.355}}}, "spectrum": {"note": "Near and below the gap it includes the defect states that so fast a quench leaves.", "photon_energy_ev": [0.5, 1.0, 1.5, 2.0, 2.5, 3.0, 3.5, 4.0, 4.5], "epsilon_2": [21.827, 2.68, 1.14, 2.122, 5.009, 7.737, 8.828, 9.248, 9.129]}, "notes_on_the_results": {"remarks": ["Cell 1 gave no response to a field. Its gap in r²SCAN is under 0.25 eV, which is too narrow for a finite field.", "Cell 2 gave no response to a field. Its gap in r²SCAN is under 0.25 eV, which is too narrow for a finite field.", "Cell 3 gave no response to a field. Its gap in r²SCAN is under 0.25 eV, which is too narrow for a finite field.", "Cell 4 gave no response to a field. Its gap in r²SCAN is under 0.25 eV, which is too narrow for a finite field.", "HSE06's highest filled and lowest empty levels at Γ, which may be a defect's, lie 0.34, 0.04, 0.21, 0.26 eV apart in the cells. It puts the six levels on each side of the gap 0.43 eV further apart, on average, than r²SCAN does.", "The cells' own indices are 2.822, 2.814, 2.818, 2.908, and those cells' mean density is 4.490 g/cm³."]}, "run_times": ["melt and quench on a learned NEP in LAMMPS, and an anneal on PET-MAD-S 1.6, 6 runs (97 to 103 atoms): 1,037 to 1,305 s each on 4 vCPUs (AMD EPYC).", "r²SCAN+rVV10 relaxation in VASP, 6 runs (97 to 103 atoms): 551 to 3,371 s each on 16 vCPUs (AMD EPYC, Intel Xeon).", "a step, with no result, 4 runs: 73 to 168 s each on 16 vCPUs (AMD EPYC, Intel Xeon).", "r²SCAN+rVV10 elastic constants in VASP, 6 runs (97 to 103 atoms): 599 to 1,605 s each on 16 vCPUs (AMD EPYC, Intel Xeon).", "HSE06 levels in VASP, 4 runs (97 to 103 atoms): 160 to 4,126 s each on 16 vCPUs (AMD EPYC).", "r²SCAN optical spectrum in VASP, 4 runs (97 to 103 atoms): 558 to 734 s each on 16 vCPUs (AMD EPYC, Intel Xeon)."]}